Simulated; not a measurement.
{"formula": "Sr5Ti4MoO15", "space_group": "Cmmm", "property": "magnetic moments under pressure", "method": {"name": "r²SCAN+U (U = 1.4 eV on Ti and 2.7 eV on Mo), from cells of slightly less and more volume with the shape and atoms relaxed, at 0 K", "program": "dft", "known_error": "In our tests of r²SCAN on three strongly magnetic metals, the net moment's fall with pressure was within 12% of the measured one in two of them, but three times too small in YFe₂, and in 29 crystals whose d ln m/d ln V was 1 or more, another meta-GGA found no magnetic order in half, and typically differed by a factor of two in the rest."}, "notes": ["The remaining notes are on the crystal's structure and ground state.", "r²SCAN+U can choose the wrong magnetic order, or give one to a crystal that really has none."], "caution": "The crystal's structure or ground state is in some doubt; see the notes after the results.", "structure": {"cell": {"a": 5.567, "b": 27.889, "c": 3.911}, "sites": [["Sr", "2a", 0, 0, 0], ["Sr", "4i", 0, 0.2004, 0], ["Sr", "4i", 0, 0.3966, 0], ["Ti", "4j", 0, 0.1009, 0.5], ["Ti", "4j", 0, 0.2994, 0.5], ["Mo", "2c", 0.5, 0, 0.5], ["O", "2b", 0.5, 0, 0], ["O", "4f", 0.25, 0.25, 0.5], ["O", "4i", 0, 0.1016, 0], ["O", "4i", 0, 0.2996, 0], ["O", "8q", 0.2453, 0.0516, 0.5], ["O", "8q", 0.2489, 0.3491, 0.5]], "relaxed_in": "r²SCAN+U (U = 1.4 eV on Ti and 2.7 eV on Mo)", "starting_structure": "a guess, made by putting other elements into another crystal's structure, and relaxing or resizing it with learned potentials"}, "values": {"log_moment_slope_with_log_volume": 0.52, "hydrostatic_bulk_modulus_GPa": 187}, "ground_state": {"method": "r²SCAN+U", "program": "dft", "energy_above_hull_meV_per_atom": 5, "magnetic_order": "antiferromagnetic"}, "notes_on_the_results": {"notes": ["With 2% less and more volume (steps of 0.02 in ln V), and the shape and atoms relaxed, in the same magnetic order, the pressure changes by +3.90 and −3.57 GPa, which is a bulk modulus of 187 GPa. Each 1% of volume changes a by 0.34%, b by 0.34% and c by 0.32%.", "The integral of the spin density's size, which is 0.09 μB per atom, changes by −1.02% when squeezed and by +1.05% when stretched, so d ln m/d ln V is 0.52.", "The remaining notes are on the crystal's structure and ground state.", "The ground state's Fermi level lies about 1.0 eV above a gap of about 0.8 eV, with 4 electrons between them for every 50 atoms.", "The crystal comes out as a metal with its U, which suits insulators: a U favours moments, and an order of charges or orbitals that would open a gap can be missed."]}, "run_times": {"this_property": ["r²SCAN+U relaxation in a fixed cell, 7 runs (50 atoms, 162 k-points, spin-polarised): from 3.2 min (2 steps) to 8.0 min (5 steps) on 16 vCPUs (AMD EPYC), summing to 41 min."]}}